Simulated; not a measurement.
{"formula": "Fe2Co7Ni", "space_group": "C2/m", "property": "orbital make-up of the electronic states", "method": {"name": "r²SCAN, with Löwdin's projections of the states", "program": "our DFT code", "known_error": "In our tests on 61 crystals, our DFT code and VASP agreed within 0.05 eV on a centre and 1 point on a share nine times in ten, but another choice of orbitals often changes a share by 10 to 60% of itself, and typically moves a centre by 0.1 eV, or by 0.3 for an early metal's d and 0.7 for a metal's p."}, "notes": ["Our DFT code projects the states on free atoms' orbitals, made orthogonal by Löwdin's method, and our own script averages over energy, so counts and shares are approximate.", "A shell's centre is the mean energy of the middle 80% of its filled states, over all its element's atoms, and its marks are the means around their 10% and 90% points. Its count includes its share of the bonds, so a formally empty shell has one too.", "Energies are from the Fermi level, and states are counted down to −12 eV. A shell may have gaps between its marks, so its centre is a mean and needn't be a level. Weight in a distant band can pull a mark far out, and the centre too.", "Densities of states are of both spins, and are converged to about 5%, except beside narrow peaks and in dips. Those at the Fermi level are averaged over about 0.1 eV, so beside a steep edge they take in its tail.", "The rest of the states lies in shells that aren't named, such as most elements' outer s, or in no orbital, as between the atoms. Most metals' empty p shells aren't projected on, so their neighbours' counts and shares take in part of that weight.", "The remaining notes are on the crystal's structure and ground state.", "r²SCAN puts the magnetic metals Cr, Fe and Co too low in energy beside many of their compounds, so one that has been made can seem unstable, most of all where that element is among its competing phases.", "r²SCAN can give a metal moments that are too large, or that the real one lacks, and can choose the wrong order."], "values": {"filled_shells": {"Fe 3d": {"electrons_per_atom": 6.7, "centre_eV": -2.99, "lower_mark_eV": -5.1, "upper_mark_eV": -1.0}, "Co 3d": {"electrons_per_atom": 7.8, "centre_eV": -2.9, "lower_mark_eV": -5.0, "upper_mark_eV": -1.0}, "Ni 3d": {"electrons_per_atom": 8.8, "centre_eV": -2.58, "lower_mark_eV": -4.6, "upper_mark_eV": -1.1}}, "states_at_the_fermi_level_per_eV_per_atom": 0.84, "mean_states_per_eV_per_atom_in_ranges_from_the_fermi_level": {"−1.5 to 0 eV": 0.98, "−0.3 to 0 eV": 0.79, "0 to 0.3 eV": 0.94, "0 to 1.5 eV": 1.03}, "shares_at_the_fermi_level_percent": {"Co 3d": 64, "Fe 3d": 14, "Ni 3d": 11, "the rest": 12}, "states_at_the_fermi_level_per_eV_per_atom_of_its_element": {"Fe 3d": 0.58, "Co 3d": 0.76, "Ni 3d": 0.91}}, "structure": {"cell": {"a": 13.071, "b": 2.495, "c": 7.012, "beta": 105.77}, "sites": [["Fe", "4i", 0.198, 0, 0.1083], ["Co", "2a", 0, 0, 0], ["Co", "4i", 0.1978, 0, 0.5902], ["Co", "4i", 0.3988, 0, 0.2052], ["Co", "4i", 0.4053, 0, 0.6967], ["Ni", "2c", 0, 0, 0.5]], "relaxed_in": "r²SCAN", "starting_structure": "a calculated one from the Alexandria database"}, "ground_state": {"method": "r²SCAN", "program": "our DFT code", "energy_above_hull_meV_per_atom": 106, "magnetic_order": "ferromagnetic"}, "notes_on_the_results": {"notes": ["Within 1.5 eV of the Fermi level the density of states, per eV and atom and averaged over about 0.1 eV, is highest (2.05) at the lower end of that range. Within 1.5 eV of the Fermi level it is lowest (0.63) at −0.40 eV."]}, "run_times": {"this_property": ["Our DFT code, r²SCAN single point with density of states (10 atoms, 1,176 k-points, 7,290-point k-mesh for the density of states, spin-polarised): 12 min on 16 vCPUs (Intel Xeon)."]}}